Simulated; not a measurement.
{"molecule": "MgCl(NH2)", "what": "The cross section and rate for the ionisation of amidochloromagnesium by electrons, with its polarisability, in the gas", "formula": "H2ClMgN", "ligands": {"NH2": "amido"}, "about": "Each species is calculated as one molecule in vacuum, in its lowest form found. Molecules are chosen to fill series, and some have never been made.", "series": ["The ions of MCl(NH2), in the gas", "The ions of Mg(NH2)X, in the gas", "The ions of MgClX, in the gas", "The ions of MgCl₂₋ₙ(NH2)ₙ, in the gas"], "method": {"structure": "The lowest form found of the neutral, a singlet, from starts that the learned potential OrbMol-v2 proposed. It was relaxed in ωB97X-D3(BJ), in PySCF.", "cross_section": "The binary-encounter-Bethe (BEB) model of Kim and Rudd (Phys. Rev. A 50, 3954), a formula with no fitted constant, on the binding and kinetic energies of Hartree–Fock orbitals from PySCF 2.15.1. Those are in def2-TZVP. The level with the largest share (100%) of the orbital that ωB97X-D3(BJ)'s ion lacks is moved to ωB97M-V's vertical ionisation energy, as is any that lies above that, and the others keep Hartree–Fock's energies, which are often too deep. The rates depend strongly on those levels, so they're rougher than the peak. It's the total over all the ions that a collision gives, but leaves out excitation followed by autoionisation. Orbitals of like energies are listed together. Atoms beyond Ne have that basis uncontracted, and SBKJC core potentials, after Huo and Kim (Chem. Phys. Lett. 319, 576). Ionisation from those cores is left out.", "on_G₀W₀'s_levels": "The same sum, on ωB97X-D3(BJ)'s orbitals in that basis, with their binding energies from PySCF's G₀W₀ (density-fitted, by analytic continuation), and with no level moved. Each estimates a band of the photoelectron spectrum, without spin–orbit coupling, though beyond about 20 eV a real band often breaks up into satellites. Levels that DFT puts deeper than 40 eV only keep DFT's energies, and are marked so. A level's make-up is Löwdin's, in the free atoms' orbitals.", "dipole_and_polarisability": "ωB97M-V without its VV10 term, in PySCF, with all electrons in x2c-TZVPPall and diffuse functions. The polarisability is the electronic part alone, from the dipole in small static fields."}, "checks_against_measurements": ["On 13 measured peak cross sections of main-group molecules (etchants, CO2 and halides of Si, Ga, Ge and Sn), BEB on Hartree–Fock's levels is off by a mean of 1.54 Å² (20.6%), and it misses the limits that were set beforehand (20% in values, 50% in their differences, and 85% of those with the right sign). Its mean signed error is -9.8%, and its largest is 3.71 Å². Its differences between related molecules are 38% off, and 10 of the 11 that are clearly not zero have the right sign. On those 13, BEB on G₀W₀'s levels is off by 22.7%, and misses the limits too. On 7 more (alcohols, oxides of nitrogen and C2H2), which are too few to judge, the two are off by 12.5% and 20.6%, or 16.1% and 19.5% with a rough value for SiMe4.", "The rates, and the cross sections away from the peak, aren't checked.", "On 240 measured photoelectron bands up to 20 eV, of 50 small closed-shell molecules with no metal (matched in order), G₀W₀ is off by a mean of 0.24 eV (1.6%) and at most 1.0 eV, which passes the limit of 3% that was set beforehand. On 58 measured first bands of closed shells, many with heavy atoms, G₀W₀ is off by a mean of 0.15 eV (1.3%) and at most 0.5 eV, which passes the limit of 3% that was set beforehand. Radicals' aren't checked.", "On 16 measured polarisabilities (of hydrides, halides, three metallocenes and OsO4), ωB97M-V is off by a mean of 0.31 Å³ (3.6%), which passes the limit of 6% that was set beforehand, as do its trends. It had no case like this one, so this counts as unchecked."], "vertical_ionisation_energy_eV": {"ωB97M-V": 9.26, "PBE0-D3(BJ)": 9.12, "r²SCAN-D4": 8.99, "B2GP-PLYP-D3(BJ)": 9.2, "CCSD(T)": 9.27}, "Hartree–Fock_orbitals_[binding_eV,kinetic_eV,electrons]": [[10.0, 36.8, 2, "moved to the ionisation energy"], [11.9, 21.6, 4], [12.8, 24.8, 2], [13.9, 32.9, 2], [16.4, 34.3, 2], [28.2, 14.4, 2], [29.1, 48.6, 2], [421.8, 601.9, 2]], "BEB_cross_section_Å²": {"10 eV": 0.107, "12 eV": 0.427, "15 eV": 1.71, "20 eV": 3.86, "30 eV": 6.46, "50 eV": 8.37, "70 eV": 8.62, "100 eV": 8.19, "200 eV": 6.27, "500 eV": 3.58, "1000 eV": 2.14}, "its_peak": {"eV": 66, "Å²": 8.63}, "BEB_rate_coefficient_for_Maxwellian_electrons_m³_per_s": {"kT = 2 eV": {"value": 2.8e-16, "with_the_methods'_highest_and_lowest_ionisation_energies": [2.8e-16, 3.2e-16]}, "kT = 3 eV": {"value": 2.2e-15, "with_the_methods'_highest_and_lowest_ionisation_energies": [2.2e-15, 2.4e-15]}, "kT = 5 eV": {"value": 1.4e-14, "with_the_methods'_highest_and_lowest_ionisation_energies": [1.4e-14, 1.4e-14]}, "kT = 10 eV": {"value": 6.7e-14, "with_the_methods'_highest_and_lowest_ionisation_energies": [6.7e-14, 6.8e-14]}}, "on_G₀W₀'s_levels": {"G₀W₀_levels_[binding_eV,kinetic_eV,electrons,make-up]": [[9.3, 37.5, 2, "98% N 2p"], [11.5, 21.7, 4, "99% Cl 3p"], [12.3, 27.6, 2, "69% Cl 3p, 25% N 2p"], [13.2, 30.7, 2, "55% N 2p, 24% Cl 3p"], [15.7, 35.1, 2, "65% N 2p, 33% H 1s"], [24.0, 14.8, 2, "95% Cl 3s"], [25.5, 49.2, 2, "63% N 2s, 31% H 1s"], [390.6, 601.5, 2, "100% N 1s", "DFT's"]], "BEB_cross_section_Å²": {"10 eV": 0.0964, "12 eV": 0.507, "15 eV": 1.96, "20 eV": 4.24, "30 eV": 7.03, "50 eV": 9.02, "70 eV": 9.23, "100 eV": 8.73, "200 eV": 6.66, "500 eV": 3.78, "1000 eV": 2.26}, "its_peak": {"eV": 65, "Å²": 9.25}, "BEB_rate_coefficient_for_Maxwellian_electrons_m³_per_s": {"kT = 2 eV": 3.2e-16, "kT = 3 eV": 2.5e-15, "kT = 5 eV": 1.5e-14, "kT = 10 eV": 7.3e-14}, "agreement": "Its first level, at 9.31 eV, is 1% above ωB97M-V's vertical ionisation energy. Its peak is 7% above that on Hartree–Fock's levels, and its rate at kT = 3 eV is 11% above theirs."}, "in_ωB97M-V": {"dipole_moment_D": 2.16, "mean_polarisability_Å³": 6.97}, "atoms_in_ωB97X-D3(BJ)_Å": "Mg 0.000 0.000 0.000; Cl 2.068 -0.363 -0.598; N -1.780 0.312 0.513; H -2.606 0.015 0.016; H -2.086 0.810 1.336", "run_times": ["ωB97X-D3(BJ) relaxations of a neutral species, with its vibrations, and its single points in four functionals and with spin–orbit coupling, and its ions at that structure, its Hartree–Fock orbitals and its dipole in small fields, in PySCF (5 atoms): 155 s on 4 vCPUs (AMD EPYC).", "ωB97X-D3(BJ) single points of a neutral and its cation, with the neutral's Hartree–Fock orbitals and G0W0 levels, in PySCF (5 atoms): 25 s on 4 vCPUs (Intel Xeon)."]}